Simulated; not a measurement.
{"formula": "Ca2PdPt4Sb3", "space_group": "P-4m2", "property": "Mössbauer parameters", "of": {"nucleus": "121Sb"}, "method": {"name": "r²SCAN", "program": "dft", "known_error": "In our tests its isomer shifts missed 16 measured ones by 0.5 mm/s on average, and its quadrupole couplings missed 83 measured ones of various elements, three of them Sb's, by 10% in the median."}, "notes": ["The parameters are for atoms at rest. Velocities are for the γ ray of 37.13 keV. The coupling is eQVzz, for the ground level's tabulated quadrupole moment Q of −543 mb (Stone, IAEA, INDC(NDS)-0833, 2021). A site's number counts its element's sites in the structure's order.", "The isomer shift is against InSb, from the density at the nucleus by a straight line that is fitted to the measured shifts of 16 sites. In our tests that line put InSb itself at +0.47 mm/s, and not at zero. How well it ranks similar crystals hasn't been tested.", "Spin–orbit coupling is left out, which can move the gradients at and beside Pt and Sb. In our tests it moved some heavy elements' by next to nothing, and Bi's in Bi₂Se₃ by over half."], "caution": "Some of these results are doubtful; see the notes after them.", "values": {"sites": {"Sb1": {"isomer_shift_mm_per_s": 0.98, "quadrupole_coupling_mm_per_s": 0.03}, "Sb2": {"isomer_shift_mm_per_s": 2.31, "quadrupole_coupling_mm_per_s": 2.42, "Vzz_1e21_V_per_m2": -5.52, "asymmetry": 0.42, "Vzz_axis": "along c (towards a neighbouring Pt)"}}, "mean_isomer_shift_mm_per_s": 1.87}, "structure": {"cell": {"a": 4.4, "c": 11.066}, "sites": [["Ca", "2g", 0, 0.5, 0.2397], ["Pd", "1a", 0, 0, 0], ["Pt", "1c", 0.5, 0.5, 0.5], ["Pt", "1d", 0, 0, 0.5], ["Pt", "2g", 0, 0.5, 0.8615], ["Sb", "1b", 0.5, 0.5, 0], ["Sb", "2g", 0, 0.5, 0.6335]], "relaxed_in": "r²SCAN", "starting_structure": "a calculated one from the Alexandria database"}, "ground_state": {"method": "r²SCAN", "program": "dft", "energy_above_hull_meV_per_atom": 93, "magnetic_order": "none"}, "notes_on_the_results": {"notes": ["At Sb1, a coarser mesh of k-points changes the quadrupole coupling by 0.01 mm/s.", "So its gradient, in 10²¹ V/m², isn't given as a value: Vzz = −0.067 along c and η = 0.", "By Löwdin's projections, Sb1's valence shell holds 1.62 s and 3.54 p electrons, of which the p orbital along the axis of Vzz holds 1.18 electrons, and the two across it 1.18 each on average; Sb2's valence shell holds 1.56 s and 3.55 p electrons, of which the p orbital along the axis of Vzz holds 1.16 electrons, and the two across it 1.19 each on average. These counts move charge from anions to cations, so they compare only between sites with like neighbours, and to about 0.03 electron. In our tests an imbalance of under 0.2 electron followed the gradient poorly. In a few test crystals an s electron was worth about −19 mm/s of shift, and a p electron +1."]}, "run_times": {"this_property": ["r²SCAN single point with electric field gradients (10 atoms, 1,960 k-points): 39 s on 16 vCPUs (Intel Xeon).", "r²SCAN single point with electric field gradients (10 atoms, 800 k-points): 72 s on 4 vCPUs (Intel Xeon).", "r²SCAN single point (10 atoms, 384 k-points): 58 s on 4 vCPUs (Intel Xeon).", "Together these used 19 vCPU-minutes."]}}